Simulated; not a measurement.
{"formula": "Pd2OF2", "space_group": "I4_1/amd", "property": "electronic permittivity and Born charges", "method": {"name": "HSE06 perturbation theory, with the ions held, on the structure from r²SCAN", "program": "dft", "known_error": "In our tests of HSE06 on 19 crystals without moments, the electronic permittivity was typically 2% from the measured one, and at worst 35% too low."}, "notes": ["The indices and the reflectance, at normal incidence, hold well below the gap and above the vibrations, and the polarisability is by Clausius and Mossotti's relation. A single permittivity is a mean over directions, and the single index and the reflectance follow from the mean electronic permittivity. The principal indices are listed lowest first, and the birefringence is their spread.", "Tensors have x along a and y in the plane of a and b, and a Born tensor is that of the atom at its site's listed position, with a row for each direction of the field.", "The structure's stability wasn't tested in HSE06.", "The remaining notes are on the crystal's structure and ground state.", "In our tests on compounds of Rh, Ir, Pd, Pt or Au with oxygen or a halogen, the gap in r²SCAN was typically 30 to 50% narrower than HSE06's, which may itself be too wide."], "caution": "Some of these results are doubtful; see the notes after them.", "values": {"electronic_permittivity": 3.42, "refractive_index": 1.85, "principal_refractive_indices": [1.797, 1.797, 1.953], "birefringence": 0.156, "reflectance_below_the_gap": 0.089, "electronic_polarisability_Å3_per_formula_unit": 10.0, "electronic_permittivity_tensor": [[3.23, 0, 0], [0, 3.23, 0], [0, 0, 3.81]], "born_charges_e": [{"site": "Pd", "mean": 1.75, "tensor": [[0.06, 0, 0], [0, 3.4, -0.39], [0, -1.19, 1.78]]}, {"site": "O", "mean": -1.54, "tensor": [[-1.33, 0, 0], [0, -1.33, 0], [0, 0, -1.95]]}, {"site": "F", "mean": -0.98, "tensor": [[-0.31, 0, 0], [0, -1.82, 0], [0, 0, -0.81]]}]}, "structure": {"origin_choice": 2, "cell": {"a": 6.005, "c": 10.413}, "sites": [["Pd", "8c", 0, 0, 0], ["O", "4a", 0, 0.75, 0.125], ["F", "8e", 0, 0.25, 0.1309]], "relaxed_in": "r²SCAN", "starting_structure": "a calculated one from the Open Quantum Materials Database"}, "ground_state": {"method": "r²SCAN", "program": "dft", "energy_above_hull_meV_per_atom": 109, "magnetic_order": "none"}, "notes_on_the_results": {"notes": ["Where the gap without exact exchange is narrow or closed, as it is here, HSE06's electronic permittivity can be far off.", "The remaining notes are on the crystal's structure and ground state.", "The crystal's relaxation began in space group Fddd with 10 atoms in the primitive cell, and ended within 0.03 Å of the higher symmetry of space group I4_1/amd."]}, "run_times": {"this_property": ["HSE06 single point (10 atoms, 4×4×4 k-mesh): 17 s on 16 vCPUs (Intel Xeon).", "HSE06 DFPT permittivity and Born charges with their ground state (10 atoms, 4×4×4 k-mesh, further k-points of its own for the field's response): 59 s on 32 vCPUs (Intel Xeon).", "Together these used 36 vCPU-minutes."]}}